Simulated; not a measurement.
{"material": "amorphous MgO on In₂AsP", "family": "amorphous insulators on silicon, germanium and other cubic channels", "design": {"channel": "In2AsP", "host": "Mg", "guest": null, "share": 0.4, "nitrogen": 0}, "what": "one periodic stack of amorphous MgO and In₂AsP(001), with two interfaces", "formula": "In48Mg95As20O107P20", "method": "A stack is periodic, with two abrupt interfaces on In₂AsP(001), and has no native oxide, interlayer, hydrogen or fixed charge. Both of the channel's faces end in In. The insulator has just enough extra anions to take the electrons of the faces' cut bonds. The channel is an unstrained, ordered cell of eight atoms, and not a random alloy. The insulator was melted and quenched between the faces by the learned potential PET-MAD, with every mass set to 25 u, under restraints that keep the channel whole, its back bonds free of anions, the anions apart and the film unpolarised. Then r²SCAN relaxed it for up to about eight steps at one k-point, with the channel's inner planes held, and lined up the two sides by the potentials at their atoms. The insulator's edges are medians over 6 cells of the glass alone, which PET-MAD quenched and r²SCAN relaxed. They are from PBE0 with 1/ε∞ of exact exchange, in one snapshot of PET-MAD's zero-point and 300 K vibrations. The channel's edges are HSE06's at r²SCAN's lattice, with the valence edge raised as spin–orbit coupling raises r²SCAN's. The code is our DFT code, but for the channel's lattice and spin–orbit shift and the glass's ε∞, which are VASP's.", "check_against_measurements": {"summary": "This method failed its check, against internal photoemission from one group on 12 channels and photoemission from seven groups on silicon. Between channels, a change in the insulator's conduction edge over the channel's valence edge was 0.68 eV off (root mean square), where 0.5 was allowed and predicting no change gives 0.70. A change of insulator was 0.69 eV off for electrons, against 0.64, and 0.87 for holes, against 0.92. Without silica, both were about twice as far off as predicting no change. Against internal photoemission, the conduction edges of insulators other than silica lay 0.5 eV too low on silicon, on average, and 0.5 eV too high on germanium. Barriers for holes were 0.7 eV too high on average, and Al₂O₃'s and HfO₂'s on silicon 0.9 to 2.3 eV too high. Nine of the alloy channels weren't compared, SiGe among them. The channel's gap, which the barrier for electrons subtracts, is unchecked, as are the density, the permittivity and the bonds.", "properties": {}}, "caveats": ["The potential feels no long-range field, and it sets where the ions near the interface end up, and so the interface's dipole. Melting eight pairs again in r²SCAN moved their mean barriers by up to 0.7 eV, and the standard errors leave that out.", "A stack has a gap if r²SCAN gives it over 0.3 eV at its one k-point. The others are averaged in, and the mean is unsound if they are the majority.", "By our own rule, a cell is partly crystallised if its cations' strongest Bragg peak is over half a perfect crystal's. Glassy ones have 0.15 to 0.4 of it, and some lie between.", "The hybrid's gaps of these glasses can miss those of real films by about 2 eV either way. Silica's is 9.9 eV against a measured 8.9 (Afanas'ev and Stesmans, 2000)."], "this_stack": {"electron_barrier_ev": 2.715, "hole_barrier_ev": 2.202, "r2scan_gap_at_one_k_point_ev": 1.468}, "mean_of_all_stacks": {"electron_barrier_ev": 2.542, "hole_barrier_ev": 2.375, "percent_with_a_gap": 100.0}, "partly_crystallised": false, "strongest_bragg_peak_of_the_cations": 0.15, "mean_atom_of_the_channel_faces": {"bonds_to_insulator_anions": 2.312, "bonds_to_insulator_cations": 0.812, "bonds_along_the_face": 0.125, "share_with_under_four_bonds": 0.0}, "largest_force_left_ev_angstrom": 0.027, "quench_ps": 14.4, "structure_from_learned_potential": {"lattice_angstrom": [[12.012, 0.0, 0.0], [0.0, 12.012, 0.0], [0.0, 0.0, 34.339]], "sites_fractional": [["In", 0.0246, 0.0122, 0.4327], ["In", 0.2409, 0.228, 0.4459], ["In", 0.9861, 0.5048, 0.4358], ["In", 0.2384, 0.7361, 0.4314], ["In", 0.4977, 0.9485, 0.4463], ["In", 0.763, 0.275, 0.4292], ["In", 0.5183, 0.5215, 0.4499], ["In", 0.7331, 0.7541, 0.4302], ["P", 0.1298, 0.3707, 0.3994], ["As", 0.3791, 0.1088, 0.4017], ["P", 0.1296, 0.8759, 0.3911], ["As", 0.3864, 0.6186, 0.3947], ["P", 0.6107, 0.3823, 0.3965], ["As", 0.878, 0.125, 0.3924], ["P", 0.6149, 0.8795, 0.3896], ["As", 0.8689, 0.6314, 0.39], ["In", 0.0115, 0.2551, 0.3506], ["In", 0.2534, 0.0066, 0.3498], ["In", 0.0049, 0.7507, 0.3482], ["In", 0.2448, 0.4957, 0.352], ["In", 0.4975, 0.2433, 0.3528], ["In", 0.7459, 0.003, 0.3486], ["In", 0.4998, 0.7465, 0.3479], ["In", 0.739, 0.4977, 0.3496], ["P", 0.125, 0.125, 0.3061], ["As", 0.375, 0.375, 0.3061], ["P", 0.125, 0.625, 0.3061], ["As", 0.375, 0.875, 0.3061], ["P", 0.625, 0.125, 0.3061], ["As", 0.875, 0.375, 0.3061], ["P", 0.625, 0.625, 0.3061], ["As", 0.875, 0.875, 0.3061], ["In", 0.004, 0.0, 0.2623], ["In", 0.246, 0.25, 0.2623], ["In", 0.004, 0.5, 0.2623], ["In", 0.246, 0.75, 0.2623], ["In", 0.504, 0.0, 0.2623], ["In", 0.746, 0.25, 0.2623], ["In", 0.504, 0.5, 0.2623], ["In", 0.746, 0.75, 0.2623], ["P", 0.125, 0.375, 0.2186], ["As", 0.375, 0.125, 0.2186], ["P", 0.125, 0.875, 0.2186], ["As", 0.375, 0.625, 0.2186], ["P", 0.625, 0.375, 0.2186], ["As", 0.875, 0.125, 0.2186], ["P", 0.625, 0.875, 0.2186], ["As", 0.875, 0.625, 0.2186], ["In", 0.004, 0.25, 0.1749], ["In", 0.246, 0.0, 0.1749], ["In", 0.004, 0.75, 0.1749], ["In", 0.246, 0.5, 0.1749], ["In", 0.504, 0.25, 0.1749], ["In", 0.746, 0.0, 0.1749], ["In", 0.504, 0.75, 0.1749], ["In", 0.746, 0.5, 0.1749], ["P", 0.125, 0.125, 0.1312], ["As", 0.375, 0.375, 0.1312], ["P", 0.125, 0.625, 0.1312], ["As", 0.375, 0.875, 0.1312], ["P", 0.625, 0.125, 0.1312], ["As", 0.875, 0.375, 0.1312], ["P", 0.625, 0.625, 0.1312], ["As", 0.875, 0.875, 0.1312], ["In", 0.0073, 0.999, 0.0878], ["In", 0.257, 0.2363, 0.0877], ["In", 0.0008, 0.5054, 0.088], ["In", 0.2408, 0.7557, 0.0876], ["In", 0.5028, 0.0002, 0.0854], ["In", 0.7426, 0.2498, 0.0892], ["In", 0.5015, 0.5068, 0.0871], ["In", 0.7452, 0.7473, 0.0873], ["P", 0.1309, 0.3705, 0.0511], ["As", 0.3774, 0.1154, 0.0366], ["P", 0.14, 0.8928, 0.0438], ["As", 0.3865, 0.6504, 0.0413], ["P", 0.6203, 0.371, 0.0449], ["As", 0.8644, 0.1204, 0.0446], ["P", 0.6217, 0.8673, 0.0411], ["As", 0.8808, 0.6383, 0.0412], ["In", 0.9964, 0.2533, 0.0087], ["In", 0.2688, 0.9919, 0.9791], ["In", 0.0032, 0.8013, 0.9991], ["In", 0.2689, 0.4953, 0.013], ["In", 0.4957, 0.2666, 0.9965], ["In", 0.7553, 0.9792, 0.0001], ["In", 0.4968, 0.7792, 0.987], ["In", 0.7642, 0.4793, 0.0086], ["O", 0.6723, 0.4777, 0.6931], ["O", 0.0918, 0.7045, 0.7252], ["Mg", 0.8651, 0.3697, 0.7676], ["Mg", 0.7403, 0.1299, 0.9182], ["O", 0.9245, 0.6089, 0.4958], ["O", 0.2858, 0.9467, 0.8551], ["O", 0.4812, 0.6185, 0.5496], ["O", 0.917, 0.3995, 0.9857], ["Mg", 0.2091, 0.7475, 0.6251], ["Mg", 0.5317, 0.0264, 0.769], ["Mg", 0.039, 0.2109, 0.5897], ["O", 0.8624, 0.2918, 0.6878], ["O", 0.1676, 0.4661, 0.9638], ["O", 0.9869, 0.3603, 0.6128], ["Mg", 0.5978, 0.2831, 0.5991], ["O", 0.5312, 0.8615, 0.794], ["O", 0.4636, 0.8209, 0.489], ["O", 0.958, 0.4922, 0.9074], ["O", 0.0948, 0.4309, 0.6985], ["O", 0.3062, 0.7675, 0.5763], ["Mg", 0.6266, 0.5498, 0.558], ["O", 0.8224, 0.4042, 0.5347], ["Mg", 0.2179, 0.3336, 0.5382], ["O", 0.7532, 0.0123, 0.5454], ["O", 0.8274, 0.258, 0.908], ["Mg", 0.1887, 0.8244, 0.5422], ["Mg", 0.4054, 0.6702, 0.6882], ["Mg", 0.8807, 0.9719, 0.8455], ["O", 0.5003, 0.0075, 0.8788], ["O", 0.8954, 0.037, 0.7528], ["O", 0.1861, 0.5817, 0.6327], ["O", 0.3184, 0.2669, 0.4985], ["O", 0.7353, 0.2692, 0.7636], ["O", 0.3661, 0.2533, 0.8541], ["O", 0.6446, 0.9629, 0.7307], ["Mg", 0.5019, 0.0515, 0.9343], ["Mg", 0.8432, 0.1195, 0.5745], ["O", 0.2282, 0.309, 0.9157], ["Mg", 0.699, 0.6249, 0.9271], ["O", 0.7222, 0.8482, 0.4804], ["Mg", 0.0462, 0.7423, 0.8292], ["O", 0.3349, 0.416, 0.5689], ["O", 0.6493, 0.6312, 0.4617], ["O", 0.8033, 0.4572, 0.8101], ["Mg", 0.4364, 0.4109, 0.8475], ["Mg", 0.8029, 0.9483, 0.718], ["O", 0.7288, 0.6551, 0.5379], ["Mg", 0.6045, 0.5448, 0.6454], ["Mg", 0.831, 0.6036, 0.7865], ["O", 0.0741, 0.0708, 0.8898], ["Mg", 0.0031, 0.9891, 0.9329], ["O", 0.1446, 0.9794, 0.7203], ["O", 0.5328, 0.9457, 0.6481], ["Mg", 0.6067, 0.9591, 0.8388], ["Mg", 0.4363, 0.8471, 0.7447], ["Mg", 0.848, 0.3908, 0.9341], ["Mg", 0.3046, 0.8155, 0.8218], ["Mg", 0.7691, 0.5484, 0.4946], ["O", 0.5927, 0.3567, 0.8467], ["O", 0.573, 0.2305, 0.5443], ["Mg", 0.466, 0.9319, 0.5336], ["Mg", 0.1692, 0.746, 0.9324], ["Mg", 0.6073, 0.2588, 0.8019], ["O", 0.6352, 0.0939, 0.8067], ["Mg", 0.8848, 0.6995, 0.5491], ["Mg", 0.6169, 0.7497, 0.5109], ["O", 0.6537, 0.4459, 0.6007], ["Mg", 0.4631, 0.7309, 0.5913], ["Mg", 0.2123, 0.3038, 0.9713], ["O", 0.5997, 0.2069, 0.686], ["O", 0.8696, 0.528, 0.7379], ["Mg", 0.8952, 0.2857, 0.5021], ["O", 0.1156, 0.1239, 0.4666], ["Mg", 0.3225, 0.2977, 0.6082], ["O", 0.1989, 0.2209, 0.5812], ["Mg", 0.7114, 0.8822, 0.5791], ["O", 0.012, 0.8983, 0.8203], ["Mg", 0.8591, 0.5047, 0.8588], ["O", 0.4199, 0.7433, 0.8601], ["Mg", 0.6345, 0.3301, 0.7227], ["O", 0.8942, 0.1264, 0.8273], ["Mg", 0.0306, 0.1934, 0.8052], ["O", 0.4783, 0.5373, 0.8103], ["O", 0.3921, 0.0495, 0.5621], ["O", 0.0023, 0.2746, 0.7575], ["O", 0.4107, 0.8998, 0.954], ["Mg", 0.0164, 0.3144, 0.6666], ["Mg", 0.0299, 0.5235, 0.6231], ["O", 0.1063, 0.1768, 0.9703], ["O", 0.8507, 0.8136, 0.591], ["Mg", 0.9594, 0.6722, 0.905], ["O", 0.6682, 0.0062, 0.9475], ["Mg", 0.155, 0.322, 0.7391], ["O", 0.5284, 0.7452, 0.7165], ["O", 0.7721, 0.7847, 0.7197], ["O", 0.87, 0.3912, 0.4574], ["O", 0.963, 0.1841, 0.5377], ["Mg", 0.2352, 0.4974, 0.6824], ["Mg", 0.2719, 0.009, 0.7602], ["O", 0.8395, 0.05, 0.6759], ["Mg", 0.7733, 0.8925, 0.9152], ["Mg", 0.6252, 0.8157, 0.6771], ["O", 0.741, 0.8846, 0.8556], ["Mg", 0.3915, 0.2595, 0.9114], ["Mg", 0.8307, 0.9389, 0.5027], ["Mg", 0.8417, 0.6767, 0.6237], ["O", 0.0646, 0.2876, 0.8518], ["O", 0.9071, 0.6533, 0.8367], ["O", 0.456, 0.6198, 0.6358], ["Mg", 0.429, 0.1685, 0.5239], ["Mg", 0.2026, 0.5456, 0.4879], ["Mg", 0.4474, 0.6342, 0.9043], ["Mg", 0.0087, 0.5763, 0.7106], ["Mg", 0.4331, 0.4669, 0.5288], ["O", 0.2936, 0.8394, 0.7666], ["O", 0.3312, 0.1085, 0.9356], ["O", 0.299, 0.0461, 0.6408], ["O", 0.8918, 0.908, 0.9707], ["O", 0.0353, 0.7691, 0.5452], ["Mg", 0.3967, 0.8842, 0.8918], ["O", 0.2665, 0.3616, 0.7814], ["O", 0.2947, 0.7881, 0.6736], ["O", 0.8635, 0.0257, 0.9023], ["Mg", 0.3651, 0.2372, 0.7648], ["Mg", 0.2235, 0.6878, 0.7568], ["Mg", 0.2236, 0.6306, 0.8644], ["O", 0.1122, 0.4419, 0.5172], ["Mg", 0.2412, 0.059, 0.5859], ["O", 0.4985, 0.3321, 0.7568], ["O", 0.1382, 0.8999, 0.953], ["O", 0.6941, 0.6871, 0.6488], ["O", 0.5661, 0.8367, 0.5631], ["Mg", 0.0399, 0.975, 0.7681], ["Mg", 0.1407, 0.8327, 0.6943], ["Mg", 0.0613, 0.0611, 0.5169], ["Mg", 0.519, 0.6982, 0.8163], ["Mg", 0.8291, 0.4439, 0.6881], ["Mg", 0.9354, 0.1624, 0.7167], ["O", 0.6828, 0.6762, 0.8011], ["O", 0.3377, 0.3991, 0.6538], ["O", 0.8097, 0.7329, 0.9116], ["O", 0.3223, 0.5737, 0.726], ["Mg", 0.3762, 0.697, 0.5137], ["O", 0.2263, 0.4718, 0.8658], ["O", 0.0348, 0.6783, 0.9588], ["Mg", 0.9892, 0.0173, 0.6537], ["O", 0.142, 0.9726, 0.5545], ["O", 0.7572, 0.2315, 0.605], ["Mg", 0.7615, 0.722, 0.8532], ["Mg", 0.6127, 0.4123, 0.9011], ["Mg", 0.2914, 0.4737, 0.9212], ["O", 0.9702, 0.0571, 0.6005], ["Mg", 0.0196, 0.5202, 0.9655], ["Mg", 0.7628, 0.6348, 0.7], ["Mg", 0.2056, 0.1041, 0.6855], ["Mg", 0.1819, 0.1543, 0.9164], ["O", 0.292, 0.6435, 0.9205], ["Mg", 0.8227, 0.3895, 0.5931], ["O", 0.2871, 0.2227, 0.7139], ["Mg", 0.6762, 0.3314, 0.5194], ["Mg", 0.0965, 0.4004, 0.8907], ["O", 0.5584, 0.6919, 0.9413], ["Mg", 0.4215, 0.2704, 0.6784], ["Mg", 0.3722, 0.9276, 0.6698], ["O", 0.461, 0.2238, 0.6231], ["O", 0.4518, 0.4611, 0.9031], ["O", 0.5414, 0.2226, 0.939], ["Mg", 0.0062, 0.8923, 0.5869], ["O", 0.4207, 0.994, 0.7198], ["O", 0.3595, 0.3672, 0.9834], ["O", 0.7134, 0.4732, 0.9497], ["O", 0.6979, 0.5546, 0.8754], ["Mg", 0.2236, 0.3281, 0.8358], ["Mg", 0.4514, 0.0646, 0.6146], ["O", 0.2245, 0.7401, 0.4941], ["O", 0.0962, 0.7256, 0.883], ["O", 0.3939, 0.0939, 0.7887], ["O", 0.7473, 0.2135, 0.4869], ["Mg", 0.3828, 0.0871, 0.8447], ["O", 0.9076, 0.5738, 0.6638], ["O", 0.1452, 0.0785, 0.7957], ["O", 0.365, 0.5452, 0.485], ["O", 0.5883, 0.457, 0.5062], ["Mg", 0.9701, 0.4956, 0.5363], ["Mg", 0.6523, 0.7991, 0.7581], ["Mg", 0.1328, 0.9916, 0.8448], ["Mg", 0.6527, 0.1093, 0.5161], ["Mg", 0.6455, 0.4991, 0.8227], ["Mg", 0.041, 0.7289, 0.49], ["O", 0.92, 0.572, 0.5844], ["Mg", 0.9443, 0.1772, 0.878], ["O", 0.1971, 0.6911, 0.8133], ["O", 0.0765, 0.8608, 0.6405], ["O", 0.0575, 0.1608, 0.6741], ["Mg", 0.3948, 0.4708, 0.7648], ["O", 0.5177, 0.049, 0.4945], ["Mg", 0.3363, 0.5236, 0.6125], ["O", 0.98, 0.9353, 0.4849], ["Mg", 0.7596, 0.1873, 0.6609], ["Mg", 0.5633, 0.0484, 0.6922], ["O", 0.11, 0.6222, 0.4488], ["Mg", 0.7864, 0.1239, 0.785]]}, "structure_after_r2scan": {"lattice_angstrom": [[12.012, 0.0, 0.0], [0.0, 12.012, 0.0], [0.0, 0.0, 34.339]], "sites_fractional": [["In", 0.0249, 0.0092, 0.4347], ["In", 0.2502, 0.2146, 0.4438], ["In", 0.993, 0.5013, 0.4392], ["In", 0.2437, 0.7322, 0.4317], ["In", 0.5399, 0.9277, 0.4524], ["In", 0.7628, 0.2718, 0.4297], ["In", 0.5295, 0.5187, 0.4497], ["In", 0.7387, 0.7505, 0.428], ["P", 0.1338, 0.367, 0.4], ["As", 0.3927, 0.1012, 0.4016], ["P", 0.1319, 0.8743, 0.3922], ["As", 0.3907, 0.6161, 0.3948], ["P", 0.6132, 0.3803, 0.3959], ["As", 0.8801, 0.1232, 0.3929], ["P", 0.619, 0.8756, 0.3872], ["As", 0.8801, 0.6277, 0.3911], ["In", 0.0116, 0.2537, 0.3512], ["In", 0.2559, 0.0083, 0.3513], ["In", 0.0079, 0.7532, 0.3486], ["In", 0.246, 0.4961, 0.3528], ["In", 0.4947, 0.2419, 0.3532], ["In", 0.7483, 0.0047, 0.3486], ["In", 0.4976, 0.7444, 0.3476], ["In", 0.742, 0.4993, 0.3508], ["P", 0.125, 0.125, 0.3061], ["As", 0.375, 0.375, 0.3061], ["P", 0.125, 0.625, 0.3061], ["As", 0.375, 0.875, 0.3061], ["P", 0.625, 0.125, 0.3061], ["As", 0.875, 0.375, 0.3061], ["P", 0.625, 0.625, 0.3061], ["As", 0.875, 0.875, 0.3061], ["In", 0.004, 0.0, 0.2623], ["In", 0.246, 0.25, 0.2623], ["In", 0.004, 0.5, 0.2623], ["In", 0.246, 0.75, 0.2623], ["In", 0.504, 0.0, 0.2623], ["In", 0.746, 0.25, 0.2623], ["In", 0.504, 0.5, 0.2623], ["In", 0.746, 0.75, 0.2623], ["P", 0.125, 0.375, 0.2186], ["As", 0.375, 0.125, 0.2186], ["P", 0.125, 0.875, 0.2186], ["As", 0.375, 0.625, 0.2186], ["P", 0.625, 0.375, 0.2186], ["As", 0.875, 0.125, 0.2186], ["P", 0.625, 0.875, 0.2186], ["As", 0.875, 0.625, 0.2186], ["In", 0.004, 0.25, 0.1749], ["In", 0.246, 0.0, 0.1749], ["In", 0.004, 0.75, 0.1749], ["In", 0.246, 0.5, 0.1749], ["In", 0.504, 0.25, 0.1749], ["In", 0.746, 0.0, 0.1749], ["In", 0.504, 0.75, 0.1749], ["In", 0.746, 0.5, 0.1749], ["P", 0.125, 0.125, 0.1312], ["As", 0.375, 0.375, 0.1312], ["P", 0.125, 0.625, 0.1312], ["As", 0.375, 0.875, 0.1312], ["P", 0.625, 0.125, 0.1312], ["As", 0.875, 0.375, 0.1312], ["P", 0.625, 0.625, 0.1312], ["As", 0.875, 0.875, 0.1312], ["In", 0.0076, 0.9986, 0.0875], ["In", 0.2567, 0.2364, 0.0873], ["In", 0.9988, 0.5069, 0.0875], ["In", 0.2411, 0.7552, 0.0872], ["In", 0.504, 0.9992, 0.085], ["In", 0.7426, 0.2502, 0.0889], ["In", 0.5016, 0.5072, 0.0868], ["In", 0.7458, 0.7467, 0.0864], ["P", 0.1293, 0.3708, 0.0513], ["As", 0.3778, 0.114, 0.0362], ["P", 0.1415, 0.894, 0.0436], ["As", 0.3886, 0.6514, 0.0409], ["P", 0.621, 0.3722, 0.0445], ["As", 0.8646, 0.121, 0.0444], ["P", 0.6226, 0.868, 0.0401], ["As", 0.881, 0.6383, 0.0393], ["In", 0.9958, 0.2532, 0.0082], ["In", 0.2717, 0.994, 0.978], ["In", 0.005, 0.8042, 0.9978], ["In", 0.2697, 0.4956, 0.0138], ["In", 0.4935, 0.2681, 0.9968], ["In", 0.7561, 0.9825, 0.999], ["In", 0.4975, 0.7798, 0.9856], ["In", 0.7634, 0.4783, 0.0063], ["O", 0.6812, 0.4799, 0.6932], ["O", 0.1025, 0.7078, 0.7232], ["Mg", 0.8732, 0.3671, 0.7692], ["Mg", 0.7501, 0.1238, 0.9139], ["O", 0.9421, 0.5921, 0.4951], ["O", 0.2914, 0.9465, 0.8549], ["O", 0.4983, 0.6176, 0.5476], ["O", 0.9165, 0.3993, 0.9847], ["Mg", 0.2214, 0.7492, 0.6225], ["Mg", 0.5382, 0.0311, 0.7708], ["Mg", 0.0481, 0.2098, 0.5909], ["O", 0.8731, 0.2944, 0.6852], ["O", 0.1686, 0.4713, 0.965], ["O", 0.9982, 0.3629, 0.611], ["Mg", 0.6045, 0.2832, 0.5991], ["O", 0.5382, 0.8645, 0.7934], ["O", 0.4732, 0.8109, 0.4914], ["O", 0.9574, 0.4921, 0.907], ["O", 0.1038, 0.4346, 0.6974], ["O", 0.3199, 0.7669, 0.5721], ["Mg", 0.6446, 0.5497, 0.5574], ["O", 0.8291, 0.4009, 0.5351], ["Mg", 0.2247, 0.3297, 0.5394], ["O", 0.7531, 0.013, 0.5472], ["O", 0.8363, 0.2533, 0.907], ["Mg", 0.1998, 0.8317, 0.5394], ["Mg", 0.4149, 0.6734, 0.6873], ["Mg", 0.8853, 0.9698, 0.8439], ["O", 0.5043, 0.0104, 0.8791], ["O", 0.9103, 0.0382, 0.7498], ["O", 0.1968, 0.5835, 0.6316], ["O", 0.3211, 0.2702, 0.4965], ["O", 0.7446, 0.2668, 0.7631], ["O", 0.3651, 0.256, 0.8546], ["O", 0.6676, 0.9857, 0.7371], ["Mg", 0.5047, 0.0587, 0.9336], ["Mg", 0.8511, 0.1187, 0.5741], ["O", 0.2221, 0.3131, 0.9159], ["Mg", 0.699, 0.6231, 0.9252], ["O", 0.7067, 0.8581, 0.4763], ["Mg", 0.05, 0.7439, 0.8284], ["O", 0.3443, 0.4142, 0.5685], ["O", 0.6601, 0.6288, 0.46], ["O", 0.8053, 0.456, 0.8103], ["Mg", 0.444, 0.4076, 0.8474], ["Mg", 0.814, 0.9529, 0.7153], ["O", 0.7444, 0.6546, 0.5343], ["Mg", 0.6128, 0.5418, 0.6449], ["Mg", 0.8339, 0.6024, 0.7866], ["O", 0.0801, 0.0711, 0.8887], ["Mg", 0.0082, 0.9913, 0.9322], ["O", 0.1572, 0.9809, 0.7184], ["O", 0.5507, 0.9499, 0.6485], ["Mg", 0.6111, 0.9594, 0.8396], ["Mg", 0.4437, 0.8489, 0.7453], ["Mg", 0.8496, 0.3872, 0.9327], ["Mg", 0.3129, 0.8157, 0.8215], ["Mg", 0.7802, 0.5399, 0.493], ["O", 0.5995, 0.3542, 0.8502], ["O", 0.5727, 0.2345, 0.544], ["Mg", 0.4688, 0.9246, 0.5358], ["Mg", 0.1716, 0.7482, 0.932], ["Mg", 0.622, 0.2594, 0.8043], ["O", 0.6401, 0.0966, 0.8098], ["Mg", 0.9002, 0.6967, 0.5471], ["Mg", 0.6191, 0.7417, 0.5126], ["O", 0.6625, 0.4443, 0.5999], ["Mg", 0.4742, 0.7259, 0.5902], ["Mg", 0.2082, 0.3068, 0.9716], ["O", 0.6079, 0.211, 0.6859], ["O", 0.8792, 0.5311, 0.7382], ["Mg", 0.8983, 0.2827, 0.5016], ["O", 0.1214, 0.1215, 0.466], ["Mg", 0.3315, 0.2963, 0.6086], ["O", 0.2085, 0.2185, 0.5816], ["Mg", 0.7189, 0.8839, 0.5819], ["O", 0.017, 0.8984, 0.8186], ["Mg", 0.8575, 0.5099, 0.8589], ["O", 0.4303, 0.7455, 0.8594], ["Mg", 0.6412, 0.3319, 0.7239], ["O", 0.896, 0.1231, 0.8247], ["Mg", 0.0338, 0.1887, 0.8025], ["O", 0.4862, 0.5377, 0.8114], ["O", 0.3999, 0.0483, 0.5627], ["O", 0.0113, 0.2764, 0.7556], ["O", 0.4139, 0.903, 0.953], ["Mg", 0.0268, 0.3181, 0.6653], ["Mg", 0.0394, 0.5267, 0.6235], ["O", 0.105, 0.177, 0.9695], ["O", 0.8613, 0.8123, 0.5882], ["Mg", 0.9623, 0.6738, 0.9045], ["O", 0.6713, 0.0125, 0.9463], ["Mg", 0.1642, 0.3253, 0.7385], ["O", 0.536, 0.7545, 0.7143], ["O", 0.7707, 0.7938, 0.7133], ["O", 0.8687, 0.3891, 0.457], ["O", 0.9708, 0.1918, 0.5388], ["Mg", 0.2451, 0.5005, 0.6823], ["Mg", 0.2798, 0.0121, 0.76], ["O", 0.8478, 0.0531, 0.6729], ["Mg", 0.7807, 0.8905, 0.9152], ["Mg", 0.635, 0.8114, 0.6733], ["O", 0.7451, 0.8843, 0.8557], ["Mg", 0.3853, 0.2687, 0.9119], ["Mg", 0.82, 0.9392, 0.5029], ["Mg", 0.8511, 0.6755, 0.6216], ["O", 0.0659, 0.2855, 0.849], ["O", 0.9118, 0.6543, 0.8363], ["O", 0.4646, 0.6175, 0.635], ["Mg", 0.4309, 0.1666, 0.5235], ["Mg", 0.2288, 0.4801, 0.4748], ["Mg", 0.4498, 0.6316, 0.9029], ["Mg", 0.0179, 0.5789, 0.7106], ["Mg", 0.4486, 0.4644, 0.5296], ["O", 0.3004, 0.8417, 0.7662], ["O", 0.3339, 0.115, 0.9363], ["O", 0.3119, 0.0463, 0.6412], ["O", 0.8934, 0.9117, 0.9699], ["O", 0.0533, 0.7607, 0.5445], ["Mg", 0.4036, 0.8848, 0.8914], ["O", 0.2741, 0.3659, 0.7808], ["O", 0.3077, 0.7908, 0.6708], ["O", 0.8712, 0.0211, 0.9005], ["Mg", 0.3738, 0.2404, 0.7652], ["Mg", 0.2305, 0.6908, 0.7564], ["Mg", 0.2222, 0.6325, 0.8639], ["O", 0.1209, 0.4323, 0.514], ["Mg", 0.2495, 0.0567, 0.5868], ["O", 0.5083, 0.335, 0.7592], ["O", 0.1408, 0.9019, 0.9529], ["O", 0.7019, 0.6834, 0.6451], ["O", 0.5767, 0.8342, 0.5645], ["Mg", 0.0506, 0.9728, 0.7661], ["Mg", 0.1535, 0.8349, 0.6919], ["Mg", 0.0628, 0.0669, 0.5179], ["Mg", 0.5313, 0.7, 0.816], ["Mg", 0.8382, 0.4456, 0.6896], ["Mg", 0.9458, 0.1653, 0.7146], ["O", 0.6924, 0.6848, 0.7974], ["O", 0.345, 0.3985, 0.6538], ["O", 0.8136, 0.732, 0.9128], ["O", 0.3324, 0.5773, 0.7258], ["Mg", 0.3773, 0.6898, 0.5142], ["O", 0.2176, 0.4746, 0.8653], ["O", 0.0371, 0.68, 0.9582], ["Mg", 0.9989, 0.0183, 0.6518], ["O", 0.151, 0.9759, 0.553], ["O", 0.7634, 0.2305, 0.6038], ["Mg", 0.7651, 0.7233, 0.8522], ["Mg", 0.5998, 0.3855, 0.9081], ["Mg", 0.2842, 0.478, 0.9202], ["O", 0.9794, 0.054, 0.5984], ["Mg", 0.0194, 0.5221, 0.9652], ["Mg", 0.7724, 0.6383, 0.698], ["Mg", 0.2155, 0.1063, 0.6847], ["Mg", 0.1838, 0.1568, 0.916], ["O", 0.2942, 0.6461, 0.9189], ["Mg", 0.8307, 0.3856, 0.5937], ["O", 0.2964, 0.2238, 0.714], ["Mg", 0.6833, 0.3295, 0.5203], ["Mg", 0.0909, 0.3981, 0.8884], ["O", 0.5587, 0.6888, 0.9409], ["Mg", 0.4313, 0.2695, 0.6783], ["Mg", 0.3875, 0.9298, 0.6707], ["O", 0.4698, 0.2242, 0.6229], ["O", 0.4457, 0.4552, 0.9036], ["O", 0.5401, 0.2376, 0.9378], ["Mg", 0.0168, 0.8903, 0.5851], ["O", 0.4375, 0.9955, 0.7204], ["O", 0.3566, 0.3656, 0.9846], ["O", 0.7119, 0.4675, 0.9471], ["O", 0.7003, 0.5724, 0.8718], ["Mg", 0.225, 0.332, 0.8344], ["Mg", 0.4629, 0.0655, 0.6149], ["O", 0.2364, 0.7525, 0.4916], ["O", 0.098, 0.7304, 0.8826], ["O", 0.3989, 0.0969, 0.789], ["O", 0.7497, 0.21, 0.4874], ["Mg", 0.387, 0.09, 0.845], ["O", 0.9156, 0.5762, 0.6635], ["O", 0.1517, 0.0768, 0.7945], ["O", 0.378, 0.5353, 0.4843], ["O", 0.6036, 0.457, 0.505], ["Mg", 0.9806, 0.481, 0.5385], ["Mg", 0.662, 0.809, 0.7566], ["Mg", 0.1388, 0.9911, 0.8438], ["Mg", 0.6527, 0.1104, 0.5187], ["Mg", 0.6482, 0.4953, 0.8247], ["Mg", 0.0839, 0.6787, 0.4969], ["O", 0.9311, 0.5714, 0.5835], ["Mg", 0.9505, 0.1756, 0.875], ["O", 0.2019, 0.6933, 0.8127], ["O", 0.0903, 0.8615, 0.6377], ["O", 0.0684, 0.1632, 0.6707], ["Mg", 0.4036, 0.4735, 0.7653], ["O", 0.5223, 0.0437, 0.4957], ["Mg", 0.3444, 0.5205, 0.6128], ["O", 0.9663, 0.9605, 0.4877], ["Mg", 0.7667, 0.1913, 0.6602], ["Mg", 0.5801, 0.0505, 0.6945], ["O", 0.1386, 0.5971, 0.4495], ["Mg", 0.7858, 0.1125, 0.781]]}, "definitions": "The barrier for holes is the channel's valence edge less the insulator's, and that for electrons is the insulator's conduction edge less the channel's. By our own rule, the glass's valence edge passes over one filled level for every 20 anions, which in oxides usually puts it 0.2 to 0.7 eV under the highest, and with nitrogen can put it further. Its conduction edge passes over up to as many empty levels that are spread over fewer than ten atoms.", "run_times": ["r²SCAN and HSE06 on the channel's crystal in our DFT code (8 atoms): 118 s on 16 vCPUs (AMD EPYC).", "melt, quench and vibrations of the glass with PET-MAD, 6 runs (132 atoms): 2,167 to 2,276 s each on 4 vCPUs (AMD EPYC).", "r²SCAN relaxation of the glass in our DFT code, 6 runs (132 atoms): 111 to 925 s each on 16 vCPUs (AMD EPYC, Intel Xeon).", "levels of the glass in our DFT code, once with HSE06 and twice with dielectric-dependent PBE0, 6 runs (132 atoms): 323 to 548 s each on 16 vCPUs (AMD EPYC).", "melt and quench of the insulator on the channel with PET-MAD, 10 runs (290 atoms): 1,223 to 3,472 s each on 16 vCPUs (AMD EPYC).", "r²SCAN relaxation of the stack in our DFT code, 10 runs (290 atoms): 247 to 987 s each on 16 vCPUs (AMD EPYC, Intel Xeon)."]}